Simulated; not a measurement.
{"formula": "IrPdSn2", "space_group": "Pmc2_1", "property": "Mössbauer parameters", "of": {"nucleus": "193Ir"}, "method": {"name": "r²SCAN", "program": "dft", "known_error": "These runs use's own PAW data, which differ from the ground state's."}, "notes": ["Spin–orbit coupling is left out, which can move the gradients at and beside Ir and Sn. In our tests it moved some heavy elements' by next to nothing, and Bi's in Bi₂Se₃ by over half."], "structure": {"cell": {"a": 4.005, "b": 6.708, "c": 5.771}, "sites": [["Ir", "2a", 0, 0.0314, 0], ["Pd", "2b", 0.5, 0.4595, 0.0122], ["Sn", "2a", 0, 0.3327, 0.3002], ["Sn", "2b", 0.5, 0.1554, 0.7147]], "relaxed_in": "r²SCAN", "starting_structure": "a guess, made by putting other elements into another crystal's structure, and relaxing or resizing it with learned potentials"}, "values": {"sites": {"Ir": {"isomer_shift_mm_per_s": -0.66, "quadrupole_splitting_mm_per_s": -2.66, "Vzz_1e21_V_per_m2": -17.0, "asymmetry": 0.34, "Vzz_axis": "along c (towards a neighbouring Ir)"}}}, "ground_state": {"method": "r²SCAN", "program": "dft", "energy_above_hull_meV_per_atom": 0, "magnetic_order": "none"}, "notes_on_the_results": {"notes": ["The parameters are for atoms at rest. Velocities are for the γ ray of 73 keV. The splitting has the sign of eQVzz, for the ground level's tabulated quadrupole moment Q of +751 mb (Stone, IAEA, INDC(NDS)-0833, 2021).", "By Löwdin's projections in the DFT code, Ir's d orbitals hold 8.22 electrons, and dxy + dx²−y² − (dxz + dyz)/2 − dz² is +0.14, with z along the axis of Vzz. These counts move charge from anions to cations, so they compare only between sites with like neighbours, and to about 0.03 electron. A positive imbalance makes Vzz more positive, but uneven p orbitals, which aren't counted, often outweigh it.", "The isomer shift is against Ir metal, from the density at the nucleus by a straight line that is fitted to the measured shifts of 7 sites. So few sites make the known error itself unsure, and five of them are complex ions, which we calculated in salts of our own choice."]}, "run_times": {"this_property": ["r²SCAN single point with electric field gradients (8 atoms, 2,520 k-points): 1.8 min on 4 vCPUs (Intel Xeon).", "r²SCAN single point with electric field gradients on a coarser k-mesh as a check (8 atoms, 1,232 k-points): 2.2 min on 4 vCPUs (Intel Xeon).", "r²SCAN single point (8 atoms, 540 k-points): 46 s on 4 vCPUs (AMD EPYC).", "Together these used 19 vCPU-minutes."]}}